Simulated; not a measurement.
{"series": "SiBr2I* → SiBr2* + I*, on the clean faces of conductors", "what_changes": "the face", "about": "These values are gathered from the members' own records, and the series may have further members that aren't given here. A pair of members is compared in the methods that have both. The methods disagree on it if two put it in opposite orders, each by more than any stated margin, and it's otherwise too close to tell if one is within that margin. Signs are counted likewise. A percentage is null where the mean size is within the margin. Agreement between methods doesn't show that they're right.", "quantities": [{"quantity": "the reaction's energy, in eV", "methods_and_checks": ["Plane-wave PAW DFT. rev-vdW-DF2 made the structures and vibrations, from starts that learned potentials proposed, and r²SCAN+rVV10, optB88-vdW and RPBE are single points on those structures. optB88-vdW is close kin to rev-vdW-DF2, so their agreement shows little, and RPBE has no dispersion, so it binds large fragments too weakly. A star marks what is adsorbed. Each fragment is alone in its cell on a clean face, where a film that grows is crowded and rough. Energies are electronic, with no zero-point energy unless they say so. Against 9 binding energies of H, O and small molecules on Ru, Rh and Ir, derived from measurements, the mean absolute error was 0.33 eV (29% of the mean size) in rev-vdW-DF2, 0.49 (43%) in r²SCAN+rVV10, 0.33 (29%) in optB88-vdW and 0.29 (25%) in RPBE. In rev-vdW-DF2, all of them were too strong. RPBE's error is mostly that of NH₃ and two alkanes, which it binds too weakly or not at all. In rev-vdW-DF2, 7 differences between them of over 0.2 eV (0.61 on average) were 25% off, and 100% had the right sign. So rev-vdW-DF2 missed our pass mark (0.2 eV and 25%, with differences under 50% off and 85% right in sign). Trends between faces are barely tested. No measured case had a halogen, a precursor or a large ligand, or was on Mo or a compound."], "members": [{"member": "C49-TiSi₂(021)", "note": "SiBr2I* moves an atom of the slab by 1.18 Å, so it doesn't simply lie on the face as that was cut. SiBr2I* is 0.32 eV higher in rev-vdW-DF2 in the lowest pose found with no bond past the usual limit.", "rev-vdW-DF2": -0.57, "r²SCAN+rVV10": -0.82, "optB88-vdW": -0.6, "RPBE": -1.01}, {"member": "C54-TiSi₂(111)", "rev-vdW-DF2": -0.18, "r²SCAN+rVV10": -0.2, "optB88-vdW": -0.14, "RPBE": -0.19}, {"member": "HfSi(210)", "rev-vdW-DF2": -0.33, "r²SCAN+rVV10": -0.31, "optB88-vdW": -0.33, "RPBE": -0.25}, {"member": "Mo₃Si(110)", "rev-vdW-DF2": 0.02, "r²SCAN+rVV10": -0.03, "optB88-vdW": 0.04, "RPBE": -0.04}, {"member": "Mo₅Si₃(110)", "rev-vdW-DF2": -1.03, "r²SCAN+rVV10": -1.27, "optB88-vdW": -1.09, "RPBE": -1.45}, {"member": "NbSi₂(10-12)", "rev-vdW-DF2": -0.43, "r²SCAN+rVV10": -0.55, "optB88-vdW": -0.36, "RPBE": -0.38}, {"member": "ScSi(010)", "rev-vdW-DF2": -1.32, "r²SCAN+rVV10": -1.4, "optB88-vdW": -1.35, "RPBE": -1.28}, {"member": "TaSi₂(10-12)", "note": "I* moves an atom of the slab by 1.39 Å, so it doesn't simply lie on the face as that was cut.", "rev-vdW-DF2": -0.37, "r²SCAN+rVV10": -0.42, "optB88-vdW": -0.39, "RPBE": -0.16}, {"member": "TiSi(210)", "rev-vdW-DF2": -0.19, "r²SCAN+rVV10": -0.11, "optB88-vdW": -0.14, "RPBE": 0.02}, {"member": "ZrSi₂(021)", "rev-vdW-DF2": -0.89, "r²SCAN+rVV10": -1.04, "optB88-vdW": -0.89, "RPBE": -1.04}, {"member": "hexagonal MoSi₂(10-11)", "note": "SiBr2I* moves an atom of the slab by 1.08 Å, so it doesn't simply lie on the face as that was cut. I* moves an atom of the slab by 0.85 Å, so it doesn't simply lie on the face as that was cut.", "rev-vdW-DF2": -0.83, "r²SCAN+rVV10": -0.88, "optB88-vdW": -0.81, "RPBE": -0.78}, {"member": "tetragonal MoSi₂(110)", "rev-vdW-DF2": -0.31, "r²SCAN+rVV10": -0.27, "optB88-vdW": -0.35, "RPBE": -0.2}, {"member": "tetragonal MoSi₂(112)", "rev-vdW-DF2": -0.44, "r²SCAN+rVV10": -0.49, "optB88-vdW": -0.38, "RPBE": -0.3}, {"member": "tetragonal WSi₂(112)", "rev-vdW-DF2": -0.51, "r²SCAN+rVV10": -0.6, "optB88-vdW": -0.44, "RPBE": -0.37}]}, {"quantity": "the barrier, as the rise from the reactants to the highest of them, the top and the products, in eV"}]}